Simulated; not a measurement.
{"formula": "Sr3Fe2RuO9", "space_group": "P-3m1", "property": "magnetic ordering temperature, exchange couplings and magnons", "method": {"name": "r²SCAN linear response, with a classical Monte Carlo", "program": "The DFT code and UppASD 6.0.2"}, "notes": ["These values belong to the calculated collinear order, which may well not be the real one, and another order would have others.", "The spins are turned slightly, with all the electrons free to relax, and the energy is mapped on E = −Σ J e·e over pairs of unit vectors, so a positive J favours parallel spins.", "The response leaves out the U with which the crystal was relaxed.", "The model leaves out anisotropy, which can hold a collinear order against a small gain.", "The Curie–Weiss temperature is much rougher than an ordering temperature, and can have the wrong sign where couplings compete.", "A coupling's neighbours are the number of such pairs that an atom of its first site has, on average.", "An element's sites are numbered as they come in the structure.", "The remaining notes are on the crystal's structure and ground state.", "r²SCAN+U can choose the wrong magnetic order, or give one to a crystal that really has none."], "caution": "Some of these results are doubtful; see the notes after them.", "structure": {"cell": {"a": 5.513, "c": 6.772}, "sites": [["Sr", "1a", 0, 0, 0], ["Sr", "2d", "1/3", "2/3", 0.3293], ["Fe", "2d", "1/3", "2/3", 0.838], ["Ru", "1b", 0, 0, 0.5], ["O", "3e", 0.5, 0, 0], ["O", "6i", 0.1655, 0.8345, 0.665]], "relaxed_in": "r²SCAN+U (U = 2.5 eV on Fe)", "starting_structure": "a calculated one from the Alexandria database"}, "values": {"curie_temperature_K": null, "mean_field_temperature_K": null, "curie_weiss_temperature_K": 79, "model_keeps_the_order": false, "magnon_bandwidth_meV": null, "mean_spins_with_what_they_induce_μB": {"Fe": 4.33, "Ru": 2.66}, "chief_couplings": [{"pair": "Fe–Fe", "distance_Å": 3.87, "neighbours": 3, "spins": "parallel", "J_meV": 28.8}, {"pair": "Fe–Fe", "distance_Å": 5.51, "neighbours": 6, "spins": "parallel", "J_meV": -5.8}, {"pair": "Fe–Fe", "distance_Å": 5.57, "neighbours": 3, "spins": "parallel", "J_meV": 4.0}, {"pair": "Fe–Fe", "distance_Å": 7.84, "neighbours": 3, "spins": "parallel", "J_meV": 4.6}, {"pair": "Fe–Ru", "distance_Å": 3.92, "neighbours": 3, "spins": "opposed", "J_meV": -1.6}, {"pair": "Fe–Ru", "distance_Å": 5.5, "neighbours": 3, "spins": "opposed", "J_meV": -3.7}, {"pair": "Ru–Ru", "distance_Å": 5.51, "neighbours": 6, "spins": "parallel", "J_meV": -7.6}]}, "ground_state": {"method": "r²SCAN+U", "program": "dft", "energy_above_hull_meV_per_atom": 17, "magnetic_order": "ferrimagnetic"}, "notes_on_the_results": {"notes": ["An oxide or a halide without a gap is often a false metal, whose couplings can be far from the real crystal's.", "In this calculation it is a metal. The moment on O1 (0.19 μB) counts as induced, and not as a spin. Induced moments are by Hirshfeld's partitioning.", "All of one atom's couplings add up to: Fe +65.5, Ru −16.4 meV. In such a sum each counts as positive where it favours this order. The model fades them out between 12 and 24 Å, and each sum is of the faded ones, though the chief couplings are given whole. In the model, parallel spins lie 19 meV per spin above this order, with the structure held.", "Cooled in UppASD, the model ends in a spiral or canted state, 9.8 meV per spin below this order. That gain is 34.0% of the cooled state's energy. In that state the Ru–Ru pairs at 5.51 Å that are parallel in this order have a mean cosine of −0.17, and the Fe–Fe pairs at 11.71 Å that are parallel in this order have a mean cosine of −0.29.", "In a classical Monte Carlo (UppASD) the cooled state orders at 121 K, against 279 K in mean field. Since that state isn't the collinear order that was calculated, neither of its temperatures is given as a value. Couplings from small turns may not hold so far from the calculated order, so they suggest only that turning some spins would lower it. In a ferrimagnet the Curie–Weiss temperature describes only the susceptibility far above the transition, and says little about the transition itself.", "The response is on a k-mesh of 486 points, with a smearing of 0.1 eV.", "A metal's distant couplings converge slowly. In our test on 142 metals of up to 16 atoms, by the force theorem, a k-mesh 1.5 times as fine, with the couplings faded out by 36 Å, changed the mean-field temperature by a median 1%. It changed those stiffnesses and magnon speeds that we would give as values by a median 3%, and one in ten by over 14%, and it reversed the order's stability against small turns in 9 of the metals.", "The remaining notes are on the crystal's structure and ground state.", "The crystal comes out as a metal with its U, which suits insulators: a U favours moments, and an order of charges or orbitals that would open a gap can be missed.", "The ground state leaves out spin–orbit coupling, which is strong on Ru, and can change or remove the moments, and with them the order and any gap."]}, "run_times": {"this_property": ["r²SCAN single point (15 atoms, 100 k-points, spin-polarised, light settings): 18 s on 4 vCPUs (AMD EPYC).", "r²SCAN single point with exchange couplings (15 atoms, 486 k-points, spin-polarised): 9.3 min on 4 vCPUs (Intel Xeon).", "UppASD, classical Heisenberg Monte Carlo temperature scan with the model's ground state (3 spins and 1,422 couplings per cell, supercells of some thousands of spins): 4.9 min on 2 vCPUs (AMD EPYC).", "Together these used 48 vCPU-minutes."]}}